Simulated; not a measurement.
{"formula": "IrSi3P3", "space_group": "P2_1", "property": "refractive index and optical absorption", "method": {"name": "r²SCAN by independent particles, moved to HSE06's gap, without excitons, local fields, phonons or spin–orbit coupling", "program": "dft", "known_error": "In our tests on 54 crystals with direct gaps over 1.2 eV, it missed the refractive index measured below the gap by 3% on average, while Abbe numbers were about a quarter too high, and absorption near the edge was often only half the measured."}, "notes": ["If p, d or f levels of Ir form a band edge, spin–orbit coupling mixes them, which can brighten a weak or forbidden transition, though not one that parity forbids, and can shrink the spread between polarisations.", "The onsets share the error of HSE06's gap. In our tests on nine compounds of Pd, Pt or Ir without moments, none an oxide, fluoride or chloride, HSE06 missed the measured gap by 0.3 eV on average, either way.", "Coordinates of k are in the reciprocal axes of the conventional cell.", "The remaining notes are on the crystal's structure and ground state.", "The gap in r²SCAN is typically 20 to 30% too narrow, by our tests."], "caution": "Some of these results are doubtful; see the notes after them.", "structure": {"cell": {"a": 6.078, "b": 5.884, "c": 13.041, "beta": 90.04}, "sites": [["Ir", "2a", 0.0154, 0, 0.12], ["Ir", "2a", 0.4861, 0.9276, 0.6205], ["Si", "2a", 0.0295, 0.8787, 0.8272], ["Si", "2a", 0.1245, 0.8687, 0.5724], ["Si", "2a", 0.13, 0.8931, 0.2852], ["Si", "2a", 0.34, 0.4292, 0.8185], ["Si", "2a", 0.4161, 0.3021, 0.5489], ["Si", "2a", 0.438, 0.4614, 0.0707], ["P", "2a", 0.0596, 0.4788, 0.5705], ["P", "2a", 0.0955, 0.6177, 0.0523], ["P", "2a", 0.1445, 0.5071, 0.3191], ["P", "2a", 0.3681, 0.0424, 0.7883], ["P", "2a", 0.3866, 0.0744, 0.0729], ["P", "2a", 0.4718, 0.0408, 0.3254]], "relaxed_in": "r²SCAN", "starting_structure": "a guess, made by putting other elements into another crystal's structure, and relaxing or resizing it with learned potentials"}, "values": {"refractive_index_at_long_wavelengths": 3.59, "electronic_permittivity": 12.9, "refractive_index_at_589_nm": 4.15, "refractive_index_at_589_nm_by_polarisation": {"nearly perpendicular to the bc plane": 4.09, "along b": 4.13, "at 10° from c": 4.23}, "birefringence_at_long_wavelengths": 0.062, "birefringence_at_589_nm": 0.141, "abbe_number": null, "onset_of_direct_absorption_at_1_per_μm_eV": 2.33, "onset_above_band_gap_eV": 0.29, "onset_of_direct_absorption_at_10_per_μm_eV": 2.57, "direct_absorption_at_589_nm_per_μm": 0, "efficiency_of_an_ideal_solar_cell_0.5_μm_thick_by_direct_absorption_percent": 13.9}, "ground_state": {"method": "r²SCAN", "program": "dft", "energy_above_hull_meV_per_atom": 31, "magnetic_order": "none"}, "notes_on_the_results": {"notes": ["Every transition is moved up by 0.41 eV, which makes the least direct gap 2.26 eV, as in HSE06. The band gap in HSE06 is 2.03 eV, and without phonons nothing is absorbed between the two.", "The transition across r²SCAN's least direct gap, at a point near k = (0.33, 0.43, 0.1), is weak: its Kane energy 2|p|²/m is 0.21 eV, as a mean over polarisations. The first transition at that point whose mean Kane energy is 1 eV or more lies 1.15 eV higher.", "Some polarisation reaches 1 per μm at 2.29 eV, and at 2.38 eV all of them do, a spread of 0.09 eV. The first polarisation lies along b and the last at 38° from c, 90° apart.", "Up to 9 eV, the mean ε₂, smoothed, has a peak of 20 at 4.3 eV.", "The mean index rises by 0.7535 from 656 to 486 nm, for an Abbe number of 4.2, which doesn't count, since the crystal absorbs at or near those wavelengths.", "Sunlight (AM1.5G) offers 13.9 mA/cm² above the band gap of 2.03 eV, of which a film 500 nm thick on a mirror, with no reflection at its front, absorbs 8.8 by direct transitions. With only the radiative loss of a perfect absorber with that gap, a film's efficiency would be 13.9%.", "Spin–orbit coupling, which is left out, narrows the least direct gap by 0.06 eV, and may move the onsets by as much.", "The remaining notes are on the crystal's structure and ground state.", "The crystal lies 31 meV per atom above another structure of this formula, one from our own calculations in space group Cm."]}, "run_times": {"this_property": ["HSE06 single point with band energies (28 atoms, 24 k-points, bands at 11 k-points): 1.8 min on 16 vCPUs (AMD EPYC).", "r²SCAN single point with independent-particle optics (28 atoms, 40 k-points, 115 empty bands): 17 min on 4 vCPUs (AMD EPYC).", "r²SCAN single point with independent-particle optics (28 atoms, 40 k-points, 1 k-point for the optics, 62 empty bands): 24 s on 16 vCPUs (AMD EPYC).", "Together these used 1.7 vCPU-hours."]}}